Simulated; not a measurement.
{"formula": "Cr2TiS4", "space_group": "C2/m", "property": "effective masses", "method": {"name": "HSE06 without spin–orbit coupling or phonons, as the bare bands' conductivity masses, averaged over each edge's carriers at 300 K", "program": "dft"}, "notes": ["HSE06 can open a false gap in a magnetic chalcogenide, pnictide or intermetallic compound of V, Cr, Fe, Co or Ni that is really a metal, or make a real gap far too wide: in one of our tests three times the measured one.", "Coordinates of k are in the reciprocal axes of the conventional cell.", "The remaining notes are on the crystal's structure and ground state.", "A non-collinear magnetic order, of which none was calculated, may be lower.", "r²SCAN can give a metal moments that are too large, or that the real one lacks, and can choose the wrong order."], "caution": "Some of these results are doubtful; see the notes after them.", "structure": {"cell": {"a": 13.011, "b": 3.469, "c": 6.141, "beta": 117.67}, "sites": [["Cr", "4i", 0.2639, 0, 0.278], ["Ti", "2a", 0, 0, 0], ["S", "4i", 0.1292, 0, 0.4477], ["S", "4i", 0.3649, 0, 0.0245]], "relaxed_in": "r²SCAN", "starting_structure": "a calculated one from the Materials Project"}, "values": {"electron_mass_mₑ": 0.86, "electron_mass_in_the_lightest_direction_mₑ": 0.64, "electron_mass_in_the_heaviest_direction_mₑ": 1.4, "electron_density_of_states_mass_mₑ": 2.1, "effective_density_of_conduction_states_at_300_K_per_cm3": 7.9e+19, "hole_mass_mₑ": 0.94, "hole_mass_in_the_lightest_direction_mₑ": 0.58, "hole_mass_in_the_heaviest_direction_mₑ": 2.0, "hole_density_of_states_mass_mₑ": 1.7, "effective_density_of_valence_states_at_300_K_per_cm3": 5.5e+19}, "ground_state": {"method": "r²SCAN", "program": "dft", "energy_above_hull_meV_per_atom": 10, "magnetic_order": "ferromagnetic", "kind_of_order_is_decided_in_this_method": false}, "notes_on_the_results": {"notes": ["Electrons at 300 K, from the DFT code's levels in HSE06, without spin–orbit coupling, which isn't set up here for magnets. The sums are on a k-mesh of 7,680 points, which is filled where there are carriers. HSE06's levels were found at 1,105 distinct points, and give a gap of 0.47 eV. The electrons lie in four valleys near k = (0.15, 0.16, −0.45). Another minimum is 0.10 eV further from the gap, in one valley at the zone-boundary point k = (1, 0, 0).", "Over all their valleys, the conductivity mass is 0.64 mₑ along b, 0.79 at 10° from the normal to the bc plane and 1.45 at 10° from c, with a harmonic mean of 0.86. The density-of-states mass is 2.15 mₑ, and so the complexity factor is 4.0, which is that mass over the conductivity mass's harmonic mean in all three directions, both unrounded, to the power 3/2. Among the calculated states within 0.1 eV of the edge and the valleys within 0.2 eV, the next band of its spin lies at least 0.32 eV higher at the same wavevector.", "HSE06 can misplace one valley against another by 0.1 eV. The assured values, the least that are left with any one moved that far, though none beyond 0.2 eV is moved towards the edge, are 2.14 mₑ for the density-of-states mass and 4.0 for the complexity factor. With such a move either way, of the farther valleys too, or with none, the conductivity mass is estimated at 0.54 to 0.64 mₑ in whichever direction is then lightest, and 1.45 to 1.49 in the heaviest.", "The electrons' edge is of the majority spin. The density-of-states mass is that of one band with both spins which would hold as many carriers. The masses are averaged over any magnetic domains, with the moments held in their order, which a real crystal may have lost at 300 K.", "The least direct gap is only 0.52 eV. Light masses often go nearly as that gap, and then share HSE06's error in it. Their mean at 300 K can be well above the mass at the edge itself.", "Holes at 300 K, from the DFT code's levels in HSE06, without spin–orbit coupling, which isn't set up here for magnets. The sums are on a k-mesh of 8,960 points, which is filled where there are carriers. HSE06's levels were found at 720 distinct points, and give a gap of 0.46 eV. The holes lie in four valleys near k = (0.03, 0.23, 0.34).", "Over all their valleys, the conductivity mass is 0.58 mₑ at 7° from the normal to the bc plane, 1.02 along b and 1.98 at 7° from c, with a harmonic mean of 0.94. The density-of-states mass is 1.68 mₑ, and so the complexity factor is 2.4, which is that mass over the conductivity mass's harmonic mean in all three directions, both unrounded, to the power 3/2. Among the calculated states within 0.1 eV of the edge, the next band of its spin lies at least 0.63 eV lower at the same wavevector.", "The holes' edge is of the majority spin. The density-of-states mass is that of one band with both spins which would hold as many carriers. The masses are averaged over any magnetic domains, with the moments held in their order, which a real crystal may have lost at 300 K.", "The remaining notes are on the crystal's structure and ground state.", "The magnetic order is undecided, since the lowest states are too close to rank with confidence.", "The gap depends on the order: in r²SCAN and on the same k-points, another state, with opposed spins and no net moment, has a gap of 0.24 eV.", "The ground state's bands, in r²SCAN, touch or overlap only slightly, and that functional can close a real gap."], "on_the_method": {"known_error": "We have no test on magnets or on so narrow a gap, and in our tests on 15 crystals without moments and with gaps over 1 eV, HSE06's electron masses were typically 10% from the measured ones, while holes' are less sure."}}, "run_times": {"this_property": ["HSE06 single point with band energies, 87 runs (7 atoms, 135 k-points, spin-polarised): from 1.7 min (bands at 5 k-points) to 17 min (bands at 17 k-points) on 16 vCPUs, summing to 9.4 h.", "PBEsol+U single point, 2 runs (7 atoms, 36 k-points, spin-polarised): 7 to 10 s each on 4 vCPUs (Intel Xeon).", "PBEsol+U search for the lowest filling of the orbitals (7 atoms, 36 k-points, spin-polarised, light settings): 9 s on 4 vCPUs (Intel Xeon).", "Together these used 151 vCPU-hours."]}}